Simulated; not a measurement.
{"formula": "ScPSe3S", "space_group": "P-1", "property": "effective masses", "method": {"name": "r²SCAN+rVV10 without spin–orbit coupling or phonons, as the bare bands' conductivity masses, averaged over each edge's carriers at 300 K", "program": "The DFT code and BoltzTraP2 26.3.1", "known_error": "In our tests against HSE06 with spin–orbit coupling, r²SCAN's mean masses were 8% off for the electrons of 12 semiconductors and 13% off for the holes of nine, which were mostly too light."}, "notes": ["A carrier's mass is the harmonic mean over directions.", "The distance to the next band is the least at one k-point, among the states within 0.1 eV of the edge.", "Coordinates of k are in the reciprocal axes of the conventional cell.", "The remaining notes are on the crystal's structure and ground state.", "The gap in r²SCAN+rVV10 is typically 20 to 30% too narrow, by our tests."], "values": {"electron_mass_mₑ": 0.92, "electron_masses_by_direction_mₑ": {"at 12° from [110]": 0.61, "at 11° from [1−10]": 0.68, "at 13° from the normal to the ab plane": 6.8}, "electron_mass_within_layers_mₑ": 0.66, "electron_density_of_states_mass_mₑ": 1.7, "effective_density_of_conduction_states_at_300_K_per_cm3": 5.5e+19, "conduction_bottom_at": "Γ", "distance_to_the_next_conduction_band_eV": 0.65, "hole_mass_mₑ": 1.7, "hole_masses_by_direction_mₑ": {"at 9° from b": 1.0, "at 10° from [10−1]": 1.8, "at 18° from [101]": 4.6}, "hole_mass_within_layers_mₑ": 1.5, "hole_density_of_states_mass_mₑ": 3.0, "effective_density_of_valence_states_at_300_K_per_cm3": 1.3e+20, "valence_top_at": "near k = (−0.33, 0.03, 0.14)", "distance_to_the_next_valence_band_eV": 0.01}, "structure": {"cell": {"a": 6.499, "b": 6.728, "c": 6.955, "alpha": 84.63, "beta": 89.45, "gamma": 78.54}, "sites": [["Sc", "2i", 0.2114, 0.1869, 0.0653], ["P", "2i", 0.3133, 0.7764, 0.8094], ["Se", "2i", 0.0642, 0.0531, 0.7401], ["Se", "2i", 0.119, 0.5439, 0.787], ["Se", "2i", 0.4127, 0.2636, 0.374], ["S", "2i", 0.4138, 0.7886, 0.0874]], "relaxed_in": "r²SCAN+rVV10", "starting_structure": "a calculated one from the Open Quantum Materials Database"}, "ground_state": {"method": "r²SCAN+rVV10", "program": "dft", "energy_above_hull_meV_per_atom": 5, "magnetic_order": "none"}, "run_times": {"this_property": ["r²SCAN+rVV10 single point with band energies, 5 runs (12 atoms, 36 k-points): from 12 s (bands at 100 k-points) to 19 s (bands at 320 k-points) on 16 vCPUs (AMD EPYC), summing to 80 s.", "r²SCAN+rVV10 single point with band energies (12 atoms, 36 k-points, bands at 2 k-points): 12 s on 4 vCPUs (AMD EPYC).", "BoltzTraP2, band interpolation and Boltzmann transport (12 atoms, 6 bands, 621 irreducible k-points): 9 s on 4 vCPUs (AMD EPYC).", "Together these used 23 vCPU-minutes."]}}